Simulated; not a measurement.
{"formula": "GdH2", "space_group": "Fm-3m", "property": "Mössbauer parameters", "of": {"nucleus": "155Gd"}, "method": {"name": "r²SCAN", "program": "dft", "known_error": "In our tests its isomer shifts missed 17 measured ones by 0.02 mm/s on average, of a range of 0.7."}, "notes": ["The parameters are for atoms at rest. Velocities are for the γ ray of 86.5 keV. The coupling is eQVzz, for the ground level's tabulated quadrupole moment Q of +1270 mb (Stone, IAEA, INDC(NDS)-0833, 2021).", "The isomer shift is against a source in SmPd₃, from the density at the nucleus by a straight line that is fitted to the measured shifts of 17 sites. Thirteen of those sites are in closely related silicides, and none is in an oxide. In our tests on three metals, Vzz was 0.4 to 1.6 times the measured one.", "Spin–orbit coupling is left out, which can move the gradients at and beside Gd. In our tests it moved some heavy elements' by next to nothing, and Bi's in Bi₂Se₃ by over half.", "The gradients are those of the magnetic state, whose order, uneven filling of the orbitals or slight distortion can give a site a gradient or an asymmetry that the structure's symmetry forbids.", "The remaining notes are on the crystal's structure and ground state.", "r²SCAN can choose the wrong magnetic order in a metal."], "caution": "The crystal's structure or ground state is in some doubt; see the notes after the results.", "structure": {"cell": {"a": 5.288}, "sites": [["Gd", "4a", 0, 0, 0], ["H", "8c", 0.25, 0.25, 0.25]], "relaxed_in": "r²SCAN", "starting_structure": "a measured one from the Crystallography Open Database"}, "values": {"sites": {"Gd": {"isomer_shift_mm_per_s": 0.52, "quadrupole_coupling_mm_per_s": 0.12, "Vzz_1e21_V_per_m2": 0.28, "asymmetry": 0, "Vzz_axis": "along ⟨111⟩ (towards a neighbouring H)"}}}, "ground_state": {"method": "r²SCAN", "program": "dft", "energy_above_hull_meV_per_atom": 0, "magnetic_order": "antiferromagnetic"}, "notes_on_the_results": {"notes": ["No hyperfine field is given, since in our tests at Eu and Gd its contact part was 3 to 8 times the whole measured field.", "The structure's symmetry would allow no gradient at Gd, but the magnetic order, or a distortion too slight to be shown, breaks that symmetry.", "The remaining notes are on the crystal's structure and ground state.", "In its magnetic order, a distortion strains the crystal by up to 0.3%, which is averaged out in the structure that is given."]}, "run_times": {"this_property": ["r²SCAN single point with electric field gradients, 2 runs (6 atoms, spin-polarised): 12 s (2,916 k-points) and 26 s (5,324 k-points) on 16 vCPUs (AMD EPYC)."]}}